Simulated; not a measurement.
{"step": "cyclo[CCH(O)CH2CH2CCHCH2CH2]* → cyclo[CCH(O)CH2CH2CCHCHCH2]* + H*", "face": "Rh(100)", "about": "Part of a network of reactions for the thermal atomic layer deposition of Rh on itself. The slab was cut from the crystal at rev-vdW-DF2's lattice (a = 3.811 Å), and is 7.6 Å thick, with its lowest 60% of atoms held. In rev-vdW-DF2 its surface energy is 14% above that of the lowest face that was tried, (111). In rev-vdW-DF2's tests of this slab with Cl, CO and an adatom, a finer k-mesh than the energies' moved an energy of adsorption by up to 0.01 eV (0.6%), a wider cell (where the site was the same) by 0.007 eV (0.4%), and more held layers by 0.02 eV (1.1%), where the percentages are of those energies' mean size.", "method": "Plane-wave PAW DFT in our DFT code. rev-vdW-DF2 made the structures and vibrations, from starts that learned potentials proposed, and r²SCAN+rVV10, optB88-vdW and RPBE are single points on those structures. optB88-vdW is close kin to rev-vdW-DF2, so their agreement shows little, and RPBE has no dispersion, so it binds large fragments too weakly. A star marks what is adsorbed. Each fragment is alone in its cell on a clean face, where a film that grows is crowded and rough. Energies are electronic, with no zero-point energy unless they say so. The slab is Rh80, with its lowest 48 atoms held, in a cell of 1.16 nm² by 25 Å, with a dipole correction. Its k-mesh is 2×2 shifted for structures and 3×3 for energies, which are extrapolated from a Gaussian smearing of 0.2 eV. Each energy had a search for lower electronic states. rev-vdW-DF2's also tested for a magnet, and the other methods have spin only where it found one. Wavenumbers are with the slab held still, so by the reduced mass the stretch of a bond to one of its atoms is too low, by up to about half where that atom is much the lighter. Reactants and products are each at their lowest found, and apart, from runs that aren't among those timed here. Atoms count as bonded within 1.22 times the sum of their covalent radii plus 0.1 Å, and hollows of different stacking aren't told apart.", "search": "The learned potential PET-MAD began 18 scans and 40 guesses with the bonds half made, and refined the lowest, which it also tried at 24 other places. Another learned potential climbed from 32 copies of the lowest tops. DFT tried 1 of the lowest paths, and a lower one may exist. Moves between sites and conformers are taken to be faster than the step. One calculator jumped between all these structures, which is the likely cause of any warning on its trajectory's energy.", "known_errors": ["Against 15 barriers of small molecules on Ru, Rh, Ir and NiAl, derived from measurements (three are those of functionals that match molecular beams, one of them RPBE), the mean absolute error was 0.41 eV (46% of the mean size) in rev-vdW-DF2, 0.50 (55%) in r²SCAN+rVV10, 0.35 (39%) in optB88-vdW and 0.16 (18%) in RPBE. On average rev-vdW-DF2 put the 7 from the gas 0.56 eV (77%) too low, the 5 splittings on the surface 0.29 eV (31%) too low and the 3 recombinations 0.28 eV (22%) too high. In rev-vdW-DF2, 29 differences between them of over 0.2 eV (0.87 on average) were 58% off, and 86% had the right sign. So rev-vdW-DF2 missed our pass mark (0.2 eV and 25%, with differences under 50% off and 85% right in sign). RPBE met it. Trends between faces are barely tested. No measured case had a halogen, a precursor or a large ligand, or was on Mo or a silicide.", "A random 162 steps were searched again on PET-MAD alone, about three times as hard and from another seed. In rev-vdW-DF2 its top was over 0.1 eV lower (about 14% of a typical barrier) in 24, and that much higher in 11. Only 10 of the lower ones were converged saddles that lead to the products, and those were at most 0.5 eV lower.", "As a test of the program alone, VASP made r²SCAN+rVV10 single points on the same structures for 1099 steps of smaller fragments without spin. Its barriers differed from our DFT code's by a mean 0.004 eV (0.6% of their mean size), and by at most 0.03."], "outcome": "On the lowest proposed path DFT couldn't converge this step's saddle, so the barrier is only an estimate, which may be too high or too low. The top is no stationary point: DFT relaxed it with its reacting coordinates held where PET-MAD's path was highest, and with springs on any other bond within the adsorbate that was about to part. ", "reaction_energy_eV": {"rev-vdW-DF2": -0.55, "r²SCAN+rVV10": -0.63, "optB88-vdW": -0.49, "RPBE": -0.44, "range": "0.19 eV, 36% of their mean size (0.14 eV without RPBE)", "signs": "agree"}, "in_rev-vdW-DF2": {"apart": {"cyclo[CCH(O)CH2CH2CCHCH2CH2]*": "O to 2 Rh; C to 2 Rh (×2); C to 1 Rh", "H*": "H to 2 Rh", "cyclo[CCH(O)CH2CH2CCHCHCH2]*": "O to 2 Rh; C to 2 Rh (×2); C to 1 Rh (×2)"}, "at_the_top": {"bonds_to_the_slab_Å": {"O1–Rh(s)": [2.07, 2.12], "C4–Rh(s)": [2.03, 2.07], "C8–Rh(s)": [2.4], "H10–Rh(s)": [1.96], "C11–Rh(s)": [2.16], "C13–Rh(s)": [2.03, 2.05]}, "own_bonds_Å": {"O1–C2": 1.43, "C2–C4": 1.52, "C4–C5": 1.53, "C5–C8": 1.54, "C8–H10": 1.15, "C8–C11": 1.52, "C11–C13": 1.47, "C13–C14": 1.52, "C2–C17": 1.55, "C14–C17": 1.55}, "bader_charge_e": -0.75, "bader_charges_e": {"O1": -0.95, "C2": 0.49, "C4": -0.2, "C5": 0.02, "C8": -0.02, "C11": -0.11, "C13": -0.19, "C14": 0.03, "C17": 0.03}, "work_function_eV": {"clean": 5.37, "with_it": 4.26}, "d_band_centre_of_the_bonded_atoms_when_clean_eV": -1.69, "largest_move_of_a_slab_atom_Å": 0.22, "wavenumbers_cm-1": "141i 117 157 165 206 231 273 312 353 358 388 444 474 484 488 597 660 679 698 765 776 803 851 885 904 933 972 994 1016 1047 1060 1099 1123 1129 1163 1187 1213 1229 1258 1276 1282 1284 1307 1389 1395 1423 1439 2350 2797 2826 2831 2831 2903 2905 2922 2949 2984", "structure_Å": "O1 0.00 0.00 1.61; C2 0.02 -1.18 2.42; H3 -0.85 -1.08 3.11; C4 -0.14 -2.47 1.64; C5 -0.22 -3.68 2.56; H6 -0.38 -3.36 3.60; H7 -1.12 -4.27 2.29; C8 0.98 -4.66 2.51; H9 1.18 -5.11 3.50; H10 0.63 -5.60 1.95; C11 2.28 -4.18 1.89; H12 3.16 -4.76 2.26; C13 2.56 -2.76 1.61; C14 2.62 -1.67 2.67; H15 3.08 -0.78 2.20; H16 3.31 -1.99 3.47; C17 1.28 -1.25 3.33; H18 1.42 -0.26 3.79; H19 1.04 -1.94 4.15; Rh(s) -1.45 0.21 0.09; Rh(s) 1.33 0.21 0.04; Rh(s) -1.40 -2.50 0.04; Rh(s) 1.24 -2.47 0.09; Rh(s) 1.39 -5.17 0.19; Rh(s) 3.92 -2.51 0.08"}}, "run_times": ["a search for a fragment's poses with the learned potential PET-MAD (99 atoms): 878 s on 16 vCPUs (AMD EPYC).", "a search for a step's saddles with the learned potential PET-MAD (99 atoms): 858 s on 16 vCPUs (Intel Xeon).", "rev-vdW-DF2 search for a saddle and its ends in our DFT code, with the learned potential PET-MAD choosing the steps (99 atoms): 7,593 s on 16 vCPUs (Intel Xeon).", "rev-vdW-DF2 relaxation of a slab in our DFT code (80 atoms): 67 s on 16 vCPUs (Intel Xeon).", "rev-vdW-DF2 single point on a slab in our DFT code, with a search for lower electronic states, 3 runs (80 to 99 atoms): 36 to 591 s each on 16 vCPUs (AMD EPYC).", "r²SCAN+rVV10 single point on a slab in our DFT code, with a search for lower electronic states, 2 runs (80 to 99 atoms): 157 to 275 s each on 16 vCPUs (AMD EPYC).", "optB88-vdW single point on a slab in our DFT code, with a search for lower electronic states, 2 runs (80 to 99 atoms): 129 to 224 s each on 16 vCPUs (Intel Xeon).", "RPBE single point on a slab in our DFT code, with a search for lower electronic states, 2 runs (80 to 99 atoms): 108 to 153 s each on 16 vCPUs (Intel Xeon).", "searches for saddles and their ends with a learned potential, and not DFT (99 atoms): 33 s on one shared H100.", "rev-vdW-DF2 force constants of an adsorbate by finite differences in our DFT code, 4 runs (99 atoms): 586 to 2,427 s each on 16 vCPUs (AMD EPYC, Intel Xeon)."]}